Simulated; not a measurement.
{"formula": "Zr5ZnSb3", "space_group": "P6_3/mcm", "property": "surface energy and work function", "of": {"face": "(0 0 0 1)", "terminations": ["ZrZn (out of Zr2Zn), with Zr3Sb3 at 1.46 Å beneath it as cut", "Zr (out of Zr2Zn), with Zr3Sb3 at 1.46 Å beneath it as cut"]}, "method": {"name": "r²SCAN on a slab", "program": "dft", "known_error": "In our r²SCAN tests, work functions were 0.2 eV too low on average and up to 0.7 (37 faces of 16 crystals), and five elements' mean surface energies within 21% of measurement; compounds' are untested."}, "notes": ["The surface stress is rough: in our test on one face of a metal, it went from 0.8 to 1.9 N/m with the mesh and the thickness.", "The cut shares one plane's atoms unevenly between the two sides, and a face that ends in a whole plane can have very different values.", "The cut breaks 21.7 Zr–Zr (2.92 to 3.73 Å), 18.6 Zr–Sb (3.06 to 3.09 Å), 4.6 Zr–Zn (2.73 Å) and 1.5 Zn–Zn (2.92 Å) bonds per nm², for the two new faces together.", "The slab's two sides differ, so its energy and stress are their means, and any pair of numbers is in the order of the terminations.", "The slab is bare and stoichiometric. A learned potential (PET-OMat) chose its cut and starting positions, from which r²SCAN relaxed it, with its middle held. A reconstruction may have been missed, and no other thickness was tried.", "The values leave out spin–orbit coupling."], "structure": {"cell": {"a": 8.635, "c": 5.847}, "sites": [["Zr", "4d", "1/3", "2/3", 0], ["Zr", "6g", 0.2677, 0, 0.25], ["Zn", "2b", 0, 0, 0], ["Sb", "6g", 0.6148, 0, 0.25]], "relaxed_in": "r²SCAN", "starting_structure": "a calculated one from the Materials Project", "slab": {"atoms": 36, "thickness_A": 11.7, "surface_cell": {"a": 8.64, "b": 8.64, "gamma": 120.0}}}, "values": {"mean_surface_energy_J_per_m2": 1.51, "work_function_eV": [3.33, 3.18], "mean_tensile_surface_stress_averaged_over_directions_N_per_m": 1.8, "outer_atoms_move_out_from_slab_middle_A": [{"Zr": -0.18, "Zn": 0.02}, {"Zr": -0.2}]}, "ground_state": {"method": "r²SCAN", "program": "dft", "energy_above_hull_meV_per_atom": 0, "magnetic_order": "none"}, "notes_on_the_results": {"notes": ["Another cut of this face gives 1.53 J/m², as the mean of its two sides.", "Another cut of this face gives 1.5 J/m²."]}, "run_times": {"this_property": ["The learned potential PET-OMat, first guess at the structure, which DFT may not use (18 atoms): 15 s on 4 vCPUs (AMD EPYC).", "The learned potential PET-OMat, screening and relaxations of candidate slabs, 3 runs (at most 112 atoms): from 46 s (1 face) to 2.3 min (11 faces) on 16 vCPUs, summing to 4.1 min.", "r²SCAN relaxation in a fixed cell (36 atoms, 35 k-points, cell with vacuum, 4 steps): 54 s on 4 vCPUs (AMD EPYC).", "r²SCAN relaxation in a fixed cell, 5 runs (cell with vacuum): from 61 s (36 atoms, 25 k-points, 5 steps) to 11 min (108 atoms, 12 k-points, 7 steps) on 16 vCPUs (Intel Xeon), summing to 21 min.", "r²SCAN single point, 9 runs: from 19 s (18 atoms, 588 k-points) to 5.0 min (54 atoms, 42 k-points, cell with vacuum) on 16 vCPUs, summing to 19 min.", "r²SCAN single point, 2 runs: 1.9 min (18 atoms, 630 k-points) and 5.5 min (36 atoms, 336 k-points) on 4 vCPUs.", "Together these used 12 vCPU-hours.", "These runs were for 6 cuts of its faces together."]}}